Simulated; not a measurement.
{"subject": "A step of wet etching: the In–P bond of In(OH)₂(H₂O)–PH₂, attacked in water by H₂O₂, as an oxidant, with 2 further water molecules", "context": "The cluster is a free molecule that stands for one site of InP, with no lattice to hold it. A metal starts with at most four neighbours here, fewer than it has in many solids, and so may react far more easily than its film. Its levels include its uptake of water, which is taken to be fast, so they aren't like for like with a nonmetal's. It can take up only the case's own few waters, which it shares with any second metal, so it may still have too few. The etchant is met in peroxide baths. Clusters and etchants are crossed systematically, so this needn't be a workable etch, and one step's rate isn't a film's etch rate.", "cluster_smiles": "[OH][In:1]([OH])(<-[OH2])[PH2:2]", "etchant_smiles": "[OH:3][OH:4]", "numbered_atoms": "1 is the centre, 2 leaves it, and 3 or an atom like it attacks, and parts from 4. Protons on N, O, S and halogens are free to move, so the names are of the starting forms.", "total_charge": 0, "method": {"search": "A learned potential (OrbMol-v2), with a correction for the solvent that we fitted to DFT, searched at random for the complexes, intermediates and saddles, with protons passing directly or by way of the other molecules. It kept only paths on which the named etchant breaks the named bond, though a water may bind the centre too, and which leave the cluster's other bonds whole. So an attack by another of the molecules, on another bond or on a capping group may be faster. Most of that search ran on a quicker network that we taught to copy the potential, which then refined the lowest. A second search tried more of the waters on each metal, and other ways of sharing them and their protons, at the minima and saddles of the likelier paths, and a third did so again at those that then seemed to decide the barrier. DFT converged those that seemed clearly lower, and ωB97M-V chose among them. B3LYP-D4 binds each of a metal's ligands about 10 kJ/mol more weakly than ωB97M-V. That, and its liking for H₃O⁺, were then allowed for in choosing those forms, the paths and the side wells. A further search sought only a 1,2-shift, in which the oxidant's O binds one end of the bond, and the other end moves on to it as the oxidant splits. All structures are closed shells, so no path by way of radicals, or of the solid's own electrons and holes, was searched.", "structures_and_vibrations": "B3LYP-D4 in PySCF, in a C-PCM continuum of water with SMD's radii (but at least 2 Å for metals), then converged the lowest candidates, followed each saddle downhill to both its ends by relaxations in short steps, and gave the vibrations, by differences of its forces. Its basis is def2-SVP on H to F, and def2-TZVP on heavier atoms without the main groups' f functions, with diffuse functions on N, chalcogens and halogens. Every structure, vibration and energy here is from DFT or beyond. ", "energies": "Final energies are single points by PySCF, in the def2-TZVPD basis with density fitting, in SMD's continuum of water at 25 °C, with SMD18's radii for Br and I and at least 2 Å for each metal. Elements past Kr have def2's scalar-relativistic core potentials, and there is no other relativity, no spin–orbit coupling and no counterpoise correction. The second continuum is C-PCM, with 1.2 times the van der Waals radii (1.32 Å for H, and at least 2.4 Å for metals) and no surface tensions. The values in a vacuum are on the same structures. There most ions with two or more negative charges don't bind their last electrons, which only the basis holds in. CCSD(T) is a composite estimate of its basis limit in a vacuum, with ωB97M-V's solvation energy added: Hartree–Fock in quadruple zeta, MP2's correlation extrapolated from triple and quadruple zeta (both by PySCF), and Psi4's DLPNO-CCSD(T) less its local MP2 in triple zeta, with its normal cut-offs, but for a tight one on pairs and looser ones on triples. The bases are jun-cc-pV(n+d)Z for H, B to F and Al to Cl, cc-pwCVnZ for the d block, and aug-cc-pwCVnZ less its highest diffuse shell for the heavier p block, with core potentials from Cu on. The d block's outer cores and the heavier p block's d shells are correlated, and other cores are frozen. On 14 small reactions of ours, the local approximation was 0.014 eV (0.6% of their mean size) from canonical CCSD(T) on average, and at most 0.04 eV (3%), and bound every complex a little too weakly.", "charges_and_bond_orders": "Charges, Wiberg's bond orders (both in intrinsic atomic orbitals) and frontier levels are ωB97M-V's in SMD. Atoms are numbered by their lines in that point's own structure, and angles are in degrees.", "free_energies": "A free energy adds to each method's energy the zero-point and thermal terms of a rigid rotor and harmonic oscillator, with Grimme's free-rotor entropy for soft modes, at 1 mol/L. Each state is the lowest arrangement that was found for it, with no symmetry number or entropy of conformers, so values are for one bond. Changes of conformer and of hydrogen bonds, the moves of protons away from an intermediate's centre or within the reactants' and products' complexes, and a metal's uptake of water are all taken to be fast.", "barriers_and_rates": "The barrier is the largest rise in free energy along the path, from the separate reactants, their complex, or any intermediate that is reached before that rise's top. B3LYP-D4, with estimated thermal terms, judges which minima off the path are so reached. But where such a minimum seemed deep enough to raise the barrier, and its way in lay within about 30 kJ/mol of that top, ωB97M-V at 25 °C settles it for all methods. Every method's barrier is along the path that is lowest by ωB97M-V, which needn't be its own lowest. Rates are Eyring's, with no tunnelling or recrossing. The continuum is that of pure water at 25 °C at every temperature, which is a rough stand-in for a hot or concentrated bath, and its own entropy is counted in the energy. Bringing molecules together costs a gas's entropy here, so a barrier from the separate reactants probably grows too fast with temperature, by roughly 15 kJ/mol in 100 K, and these rates give no reliable activation energy."}, "known_errors": "These calculations missed their check against measurements, in every method. On 31 measured rates of molecules in water, ωB97M-V's barriers are 13 kJ/mol (17%) off on average, which is over a hundredfold in rate. It orders 49 of 53 clearly different pairs of molecules' rates rightly, but its differences are about as far off as the measured ones are large. Against 19 etch rates of Si, Ge and their compounds, each taken as one site's barrier, it's 27 kJ/mol (30%) off, and orders only 16 of 21 clear pairs rightly, so it doesn't predict selectivities. Its 22 activation energies are 30 kJ/mol (51%) too low on average. No molecule tested an oxidation, fluoride's attack on Si, or any bond of Si or Ge but Si–O, and nothing tested HfO₂, ZrO₂, a low-k film or any III–V compound but AlN. For metals, ωB97M-V's barriers are 15 kJ/mol (29%) too low on average for eight exchanges on dissolved Al and Ga. Against nine etch rates of metals' oxides they are 44 (54%) too low, and order only 8 of 14 clear pairs rightly. In our oxidations by peroxides, ωB97M-V is on average 14 kJ/mol (about 12% of the barrier) above CCSD(T) at 100 highest saddles whose O–O is over 1.7 Å, by up to 49, but on average level with it at 292 shorter ones. So a barrier with a long O–O is probably too high, and its choice between two mechanisms with unlike O–O lengths is unreliable. The products' complex is the lowest oxidised form that was found, which may lie further steps beyond the last saddle. In our own tests, three new searches in place of the one, with an earlier and less thorough way of following them up, moved 102 barriers by 4 kJ/mol (6%) on average, 13 of them by over 10, and by at most 26. Converging and vibrating the structures again in a triple-zeta basis on every atom moved 21 smaller cases' barriers by 1.2 kJ/mol (1.4%) on average, and by at most 4. The forces leave out the grid's response. Adding it, on a finer grid, moved 34 structures' free energies by 0.3 kJ/mol on average (0.4% of a typical barrier), and by at most 3.", "separate_reactants": {"about": "The zero of every level is the cluster alone at 1 mol/L, and the etchant together with its waters at 1 mol/L, each in the continuum. Its metal has taken up no more water there, so the other levels include any that it then binds. The etchant's waters are arranged as in a further search, for forms with fewer hydrogen bonds, whose softer vibrations lower the free energy. ", "cluster": {"centre": "In2", "centre's_charge": 1.38, "centre's_neighbours": [{"atoms": "In2–P5", "group": "PH₂, which leaves", "length_ang": 2.504, "bond_order": 0.9, "charge": -0.27}, {"atoms": "In2–O1", "group": "OH", "length_ang": 2.073, "bond_order": 0.56, "charge": -1.01, "hydrogen_bonds_accepted": 0, "angle_from_the_leaving_atom": 126}, {"atoms": "In2–O3", "group": "OH", "length_ang": 2.071, "bond_order": 0.56, "charge": -1.01, "hydrogen_bonds_accepted": 0, "angle_from_the_leaving_atom": 129}, {"atoms": "In2–O4", "group": "OH₂", "length_ang": 2.327, "bond_order": 0.24, "charge": -0.73, "hydrogen_bonds_accepted": 0, "angle_from_the_leaving_atom": 102}], "highest_filled_eV": -9.118, "lowest_empty_eV": 0.24}, "etchant_with_its_waters": {"molecules": "H₂O₂ + 2 H₂O", "highest_filled_eV": -10.592, "imaginary_modes_counted_as_real_per_cm": ["34i"]}}, "mechanism": "oxidation in several steps", "lowest_path_found": [{"point": "the reactants' complex", "molecules": "InH₈PO₄ + H₂O₂ + H₂O", "free_energy_at_25_C_kJ_per_mol": {"ωB97M-V": -4.3, "PBE0-D3(BJ)": -7.6, "r²SCAN-D4": -18.0, "LC-ωPBE-D3(BJ)": -0.7, "ωB97M-V in C-PCM": -18.4}, "energy_without_thermal_terms_by_ωB97M-V_kJ_per_mol": -80.7, "centre": "In2", "centre's_charge": 1.35, "centre's_neighbours": [{"atoms": "In2–P5", "group": "PH₂, which leaves", "length_ang": 2.504, "bond_order": 0.92, "charge": -0.26}, {"atoms": "In2–O1", "group": "OH₂", "length_ang": 2.371, "bond_order": 0.24, "charge": -0.75, "hydrogen_bonds_accepted": 0, "angle_from_the_leaving_atom": 100}, {"atoms": "In2–O3", "group": "OH", "length_ang": 2.106, "bond_order": 0.49, "charge": -0.94, "hydrogen_bonds_accepted": 1, "angle_from_the_leaving_atom": 130}, {"atoms": "In2–O4", "group": "OH", "length_ang": 2.125, "bond_order": 0.44, "charge": -0.89, "hydrogen_bonds_accepted": 2, "angle_from_the_leaving_atom": 131}, {"atoms": "In2–O8", "group": "OH₂", "length_ang": 2.435, "bond_order": 0.21, "charge": -0.74, "hydrogen_bonds_accepted": 0, "angle_from_the_leaving_atom": 95}], "imaginary_modes_counted_as_real_per_cm": ["36i"]}, {"point": "saddle 1", "what": "Between the two ends of its descents, P5–O6 forms, O6–O7 breaks and H16 moves from O6 to O7.", "unstable_mode_per_cm": "512i", "that_mode_mostly_changes": ["O6–O7", "P5–O6"], "free_energy_at_25_C_kJ_per_mol": {"ωB97M-V": 119.5, "PBE0-D3(BJ)": 94.9, "r²SCAN-D4": 54.5, "LC-ωPBE-D3(BJ)": 139.2, "ωB97M-V in C-PCM": 110.3}, "energy_without_thermal_terms_by_ωB97M-V_kJ_per_mol": 66.8, "centre": "In2", "centre's_charge": 1.37, "centre's_neighbours": [{"atoms": "In2–P5", "group": "PH₂(O), which leaves", "length_ang": 2.536, "bond_order": 0.78, "charge": -0.08}, {"atoms": "In2–O1", "group": "OH", "length_ang": 2.074, "bond_order": 0.56, "charge": -1.01, "hydrogen_bonds_accepted": 0, "angle_from_the_leaving_atom": 130}, {"atoms": "In2–O3", "group": "OH", "length_ang": 2.097, "bond_order": 0.5, "charge": -0.95, "hydrogen_bonds_accepted": 1, "angle_from_the_leaving_atom": 122}, {"atoms": "In2–O4", "group": "OH₂", "length_ang": 2.357, "bond_order": 0.24, "charge": -0.75, "hydrogen_bonds_accepted": 0, "angle_from_the_leaving_atom": 95}, {"atoms": "In2–O8", "group": "OH₂", "length_ang": 2.431, "bond_order": 0.2, "charge": -0.73, "hydrogen_bonds_accepted": 0, "angle_from_the_leaving_atom": 91}], "other_changing_bonds": [{"atoms": "P5–O6", "length_ang": 2.284, "bond_order": 0.31}, {"atoms": "O6–O7", "length_ang": 1.745, "bond_order": 0.71}]}, {"point": "intermediate 1", "what": "an intermediate with the bond whole, and no new group other than water on the metal, after the oxidant has split", "molecules": "InH₈PO₅ + 2 H₂O", "free_energy_at_25_C_kJ_per_mol": {"ωB97M-V": -308.9, "PBE0-D3(BJ)": -310.7, "r²SCAN-D4": -324.5, "LC-ωPBE-D3(BJ)": -319.6, "ωB97M-V in C-PCM": -317.1}, "energy_without_thermal_terms_by_ωB97M-V_kJ_per_mol": -392.3, "centre": "In2", "centre's_charge": 1.38, "centre's_neighbours": [{"atoms": "In2–P5", "group": "PH₂(O), which leaves", "length_ang": 2.549, "bond_order": 0.69, "charge": 0.87}, {"atoms": "In2–O1", "group": "OH", "length_ang": 2.091, "bond_order": 0.52, "charge": -0.98, "hydrogen_bonds_accepted": 1, "angle_from_the_leaving_atom": 112}, {"atoms": "In2–O3", "group": "OH", "length_ang": 2.077, "bond_order": 0.54, "charge": -0.94, "hydrogen_bonds_accepted": 1, "angle_from_the_leaving_atom": 133}, {"atoms": "In2–O4", "group": "OH₂", "length_ang": 2.333, "bond_order": 0.26, "charge": -0.74, "hydrogen_bonds_accepted": 0, "angle_from_the_leaving_atom": 98}, {"atoms": "In2–O8", "group": "OH₂", "length_ang": 2.398, "bond_order": 0.22, "charge": -0.75, "hydrogen_bonds_accepted": 0, "angle_from_the_leaving_atom": 88}]}, {"point": "held point 1", "what": "No lower saddle was found for this part, in which In2–O7 forms. In its place this is the structure relaxed with In2–O7 held apart, from which DFT falls to the bonded side when it's let go.", "force_left_on_that_bond_eV_per_ang": 0.07, "free_energy_at_25_C_kJ_per_mol": {"ωB97M-V": -301.7, "PBE0-D3(BJ)": -309.9, "r²SCAN-D4": -315.4, "LC-ωPBE-D3(BJ)": -318.3, "ωB97M-V in C-PCM": -296.5}, "energy_without_thermal_terms_by_ωB97M-V_kJ_per_mol": -370.0, "centre": "In2", "centre's_charge": 1.39, "centre's_neighbours": [{"atoms": "In2–P5", "group": "PH₂(O), which leaves", "length_ang": 2.539, "bond_order": 0.74, "charge": 0.9}, {"atoms": "In2–O1", "group": "OH₂", "length_ang": 2.23, "bond_order": 0.31, "charge": -0.74, "hydrogen_bonds_accepted": 0, "angle_from_the_leaving_atom": 105}, {"atoms": "In2–O3", "group": "OH", "length_ang": 2.079, "bond_order": 0.53, "charge": -0.95, "hydrogen_bonds_accepted": 1, "angle_from_the_leaving_atom": 114}, {"atoms": "In2–O4", "group": "OH", "length_ang": 2.06, "bond_order": 0.6, "charge": -1.0, "hydrogen_bonds_accepted": 0, "angle_from_the_leaving_atom": 121}, {"atoms": "In2–O7", "group": "OH₂", "length_ang": 3.678, "bond_order": 0, "charge": -0.84, "hydrogen_bonds_accepted": 0, "angle_from_the_leaving_atom": 64}]}, {"point": "intermediate 2", "what": "an intermediate with the bond whole, after the oxidant has split", "molecules": "InH₈PO₅ + 2 H₂O", "free_energy_at_25_C_kJ_per_mol": {"ωB97M-V": -317.0, "PBE0-D3(BJ)": -320.5, "r²SCAN-D4": -332.0, "LC-ωPBE-D3(BJ)": -329.7, "ωB97M-V in C-PCM": -326.3}, "energy_without_thermal_terms_by_ωB97M-V_kJ_per_mol": -391.4, "centre": "In2", "centre's_charge": 1.38, "centre's_neighbours": [{"atoms": "In2–P5", "group": "PH₂(O), which leaves", "length_ang": 2.552, "bond_order": 0.68, "charge": 0.86}, {"atoms": "In2–O1", "group": "OH", "length_ang": 2.094, "bond_order": 0.51, "charge": -0.95, "hydrogen_bonds_accepted": 1, "angle_from_the_leaving_atom": 122}, {"atoms": "In2–O3", "group": "OH₂", "length_ang": 2.386, "bond_order": 0.22, "charge": -0.75, "hydrogen_bonds_accepted": 0, "angle_from_the_leaving_atom": 85}, {"atoms": "In2–O4", "group": "OH", "length_ang": 2.068, "bond_order": 0.57, "charge": -1.01, "hydrogen_bonds_accepted": 0, "angle_from_the_leaving_atom": 125}, {"atoms": "In2–O7", "group": "OH₂", "length_ang": 2.324, "bond_order": 0.26, "charge": -0.75, "hydrogen_bonds_accepted": 0, "angle_from_the_leaving_atom": 99}], "imaginary_modes_counted_as_real_per_cm": ["9i"]}, {"point": "saddle 2", "what": "Between the two ends of its descents, H18 moves from O8 to O3 and H19 moves from O7 to O8.", "unstable_mode_per_cm": "744i", "that_mode_mostly_changes": ["O8–H19", "O7–H19", "O8–H18"], "free_energy_at_25_C_kJ_per_mol": {"ωB97M-V": -288.4, "PBE0-D3(BJ)": -299.7, "r²SCAN-D4": -316.4, "LC-ωPBE-D3(BJ)": -305.8, "ωB97M-V in C-PCM": -295.0}, "energy_without_thermal_terms_by_ωB97M-V_kJ_per_mol": -353.9, "centre": "In2", "centre's_charge": 1.4, "centre's_neighbours": [{"atoms": "In2–P5", "group": "PH₂(O), which leaves", "length_ang": 2.549, "bond_order": 0.69, "charge": 0.87}, {"atoms": "In2–O1", "group": "OH₂", "length_ang": 2.335, "bond_order": 0.25, "charge": -0.75, "hydrogen_bonds_accepted": 0, "angle_from_the_leaving_atom": 97}, {"atoms": "In2–O3", "group": "OH₂", "length_ang": 2.198, "bond_order": 0.35, "charge": -0.8, "hydrogen_bonds_accepted": 0, "angle_from_the_leaving_atom": 110}, {"atoms": "In2–O4", "group": "OH", "length_ang": 2.061, "bond_order": 0.59, "charge": -1.0, "hydrogen_bonds_accepted": 0, "angle_from_the_leaving_atom": 135}, {"atoms": "In2–O7", "group": "OH₂", "length_ang": 2.252, "bond_order": 0.32, "charge": -0.83, "hydrogen_bonds_accepted": 0, "angle_from_the_leaving_atom": 94}], "other_changing_bonds": [{"atoms": "O3–H18", "length_ang": 1.099, "bond_order": 0.54}, {"atoms": "O7–H19", "length_ang": 1.145, "bond_order": 0.49}, {"atoms": "O8–H18", "length_ang": 1.367, "bond_order": 0.3}, {"atoms": "O8–H19", "length_ang": 1.295, "bond_order": 0.36}]}, {"point": "intermediate 3", "what": "an intermediate with the bond whole, after the oxidant has split", "molecules": "InH₈PO₅ + 2 H₂O", "free_energy_at_25_C_kJ_per_mol": {"ωB97M-V": -314.2, "PBE0-D3(BJ)": -317.5, "r²SCAN-D4": -329.3, "LC-ωPBE-D3(BJ)": -327.1, "ωB97M-V in C-PCM": -321.1}, "energy_without_thermal_terms_by_ωB97M-V_kJ_per_mol": -390.3, "centre": "In2", "centre's_charge": 1.37, "centre's_neighbours": [{"atoms": "In2–P5", "group": "PH₂(O), which leaves", "length_ang": 2.554, "bond_order": 0.69, "charge": 0.87}, {"atoms": "In2–O1", "group": "OH", "length_ang": 2.069, "bond_order": 0.58, "charge": -1.0, "hydrogen_bonds_accepted": 0, "angle_from_the_leaving_atom": 127}, {"atoms": "In2–O3", "group": "OH₂", "length_ang": 2.403, "bond_order": 0.21, "charge": -0.72, "hydrogen_bonds_accepted": 0, "angle_from_the_leaving_atom": 89}, {"atoms": "In2–O4", "group": "OH₂", "length_ang": 2.316, "bond_order": 0.26, "charge": -0.75, "hydrogen_bonds_accepted": 0, "angle_from_the_leaving_atom": 95}, {"atoms": "In2–O6", "group": "OH", "length_ang": 2.09, "bond_order": 0.5, "charge": -0.95, "hydrogen_bonds_accepted": 1, "angle_from_the_leaving_atom": 119}]}, {"point": "saddle 3", "what": "Between the two ends of its descents, In2–O6 forms.", "unstable_mode_per_cm": "65i", "that_mode_mostly_changes": ["In2–O6"], "free_energy_at_25_C_kJ_per_mol": {"ωB97M-V": -303.0, "PBE0-D3(BJ)": -301.4, "r²SCAN-D4": -315.7, "LC-ωPBE-D3(BJ)": -313.7, "ωB97M-V in C-PCM": -312.6}, "energy_without_thermal_terms_by_ωB97M-V_kJ_per_mol": -372.3, "centre": "In2", "centre's_charge": 1.35, "centre's_neighbours": [{"atoms": "In2–P5", "group": "PH₂(O), which leaves", "length_ang": 2.548, "bond_order": 0.69, "charge": 0.87}, {"atoms": "In2–O1", "group": "OH₂", "length_ang": 2.383, "bond_order": 0.23, "charge": -0.75, "hydrogen_bonds_accepted": 0, "angle_from_the_leaving_atom": 89}, {"atoms": "In2–O3", "group": "OH₂", "length_ang": 2.411, "bond_order": 0.21, "charge": -0.72, "hydrogen_bonds_accepted": 0, "angle_from_the_leaving_atom": 91}, {"atoms": "In2–O4", "group": "OH", "length_ang": 2.106, "bond_order": 0.5, "charge": -0.95, "hydrogen_bonds_accepted": 1, "angle_from_the_leaving_atom": 109}, {"atoms": "In2–O6", "group": "OH₂", "length_ang": 2.991, "bond_order": 0.09, "charge": -0.8, "hydrogen_bonds_accepted": 0, "angle_from_the_leaving_atom": 73}, {"atoms": "In2–O7", "group": "OH", "length_ang": 2.06, "bond_order": 0.58, "charge": -1.0, "hydrogen_bonds_accepted": 0, "angle_from_the_leaving_atom": 146}]}, {"point": "intermediate 4", "what": "an intermediate with the bond whole, after the oxidant has split", "molecules": "InH₆PO₄ + 3 H₂O", "free_energy_at_25_C_kJ_per_mol": {"ωB97M-V": -305.8, "PBE0-D3(BJ)": -316.9, "r²SCAN-D4": -321.7, "LC-ωPBE-D3(BJ)": -321.6, "ωB97M-V in C-PCM": -311.5}, "energy_without_thermal_terms_by_ωB97M-V_kJ_per_mol": -381.9, "centre": "In2", "centre's_charge": 1.39, "centre's_neighbours": [{"atoms": "In2–P5", "group": "PH₂(O), which leaves", "length_ang": 2.546, "bond_order": 0.72, "charge": 0.89}, {"atoms": "In2–O3", "group": "OH", "length_ang": 2.078, "bond_order": 0.53, "charge": -0.94, "hydrogen_bonds_accepted": 1, "angle_from_the_leaving_atom": 119}, {"atoms": "In2–O6", "group": "OH", "length_ang": 2.057, "bond_order": 0.59, "charge": -1.0, "hydrogen_bonds_accepted": 0, "angle_from_the_leaving_atom": 126}, {"atoms": "In2–O7", "group": "OH₂", "length_ang": 2.207, "bond_order": 0.33, "charge": -0.77, "hydrogen_bonds_accepted": 0, "angle_from_the_leaving_atom": 102}]}, {"point": "saddle 4", "what": "Between the two ends of its descents, H12 moves from O7 to O4 and H16 moves from O4 to O9.", "unstable_mode_per_cm": "384i", "that_mode_mostly_changes": ["O4–H12", "O4–H16", "O7–H12", "O9–H16"], "free_energy_at_25_C_kJ_per_mol": {"ωB97M-V": -284.3, "PBE0-D3(BJ)": -287.5, "r²SCAN-D4": -309.0, "LC-ωPBE-D3(BJ)": -298.0, "ωB97M-V in C-PCM": -293.5}, "energy_without_thermal_terms_by_ωB97M-V_kJ_per_mol": -346.8, "centre": "In2", "centre's_charge": 1.37, "centre's_neighbours": [{"atoms": "In2–P5", "group": "PH₂(O), which leaves", "length_ang": 2.555, "bond_order": 0.67, "charge": 0.86}, {"atoms": "In2–O1", "group": "OH₂", "length_ang": 2.414, "bond_order": 0.21, "charge": -0.72, "hydrogen_bonds_accepted": 0, "angle_from_the_leaving_atom": 89}, {"atoms": "In2–O3", "group": "OH₂", "length_ang": 2.458, "bond_order": 0.2, "charge": -0.75, "hydrogen_bonds_accepted": 0, "angle_from_the_leaving_atom": 78}, {"atoms": "In2–O6", "group": "OH", "length_ang": 2.065, "bond_order": 0.57, "charge": -1.0, "hydrogen_bonds_accepted": 0, "angle_from_the_leaving_atom": 165}, {"atoms": "In2–O7", "group": "OH₂", "length_ang": 2.258, "bond_order": 0.31, "charge": -0.81, "hydrogen_bonds_accepted": 0, "angle_from_the_leaving_atom": 94}, {"atoms": "In2–O9", "group": "OH₂", "length_ang": 2.257, "bond_order": 0.31, "charge": -0.8, "hydrogen_bonds_accepted": 0, "angle_from_the_leaving_atom": 98}], "other_changing_bonds": [{"atoms": "O4–H12", "length_ang": 1.363, "bond_order": 0.31}, {"atoms": "O4–H16", "length_ang": 1.378, "bond_order": 0.3}, {"atoms": "O7–H12", "length_ang": 1.103, "bond_order": 0.54}, {"atoms": "O9–H16", "length_ang": 1.095, "bond_order": 0.55}]}, {"point": "intermediate 5", "what": "an intermediate with the bond whole, after the oxidant has split", "molecules": "InH₈PO₅ + 2 H₂O", "free_energy_at_25_C_kJ_per_mol": {"ωB97M-V": -311.6, "PBE0-D3(BJ)": -314.9, "r²SCAN-D4": -325.8, "LC-ωPBE-D3(BJ)": -325.5, "ωB97M-V in C-PCM": -319.3}, "energy_without_thermal_terms_by_ωB97M-V_kJ_per_mol": -386.7, "centre": "In2", "centre's_charge": 1.37, "centre's_neighbours": [{"atoms": "In2–P5", "group": "PH₂(O), which leaves", "length_ang": 2.546, "bond_order": 0.69, "charge": 0.86}, {"atoms": "In2–O3", "group": "OH₂", "length_ang": 2.303, "bond_order": 0.27, "charge": -0.75, "hydrogen_bonds_accepted": 0, "angle_from_the_leaving_atom": 97}, {"atoms": "In2–O6", "group": "OH", "length_ang": 2.065, "bond_order": 0.59, "charge": -1.0, "hydrogen_bonds_accepted": 0, "angle_from_the_leaving_atom": 128}, {"atoms": "In2–O7", "group": "OH", "length_ang": 2.089, "bond_order": 0.5, "charge": -0.95, "hydrogen_bonds_accepted": 1, "angle_from_the_leaving_atom": 118}, {"atoms": "In2–O9", "group": "OH₂", "length_ang": 2.439, "bond_order": 0.2, "charge": -0.75, "hydrogen_bonds_accepted": 0, "angle_from_the_leaving_atom": 79}]}, {"point": "saddle 5", "what": "Between the two ends of its descents, In2–P5 breaks and H11 moves from O3 to O8.", "unstable_mode_per_cm": "46i", "that_mode_mostly_changes": ["In2–P5"], "free_energy_at_25_C_kJ_per_mol": {"ωB97M-V": -271.2, "PBE0-D3(BJ)": -263.5, "r²SCAN-D4": -272.8, "LC-ωPBE-D3(BJ)": -275.9, "ωB97M-V in C-PCM": -283.8}, "energy_without_thermal_terms_by_ωB97M-V_kJ_per_mol": -342.0, "centre": "In2", "centre's_charge": 1.59, "centre's_neighbours": [{"atoms": "In2–P5", "group": "PH₂(O), which leaves", "length_ang": 3.452, "bond_order": 0.16, "charge": 0.58}, {"atoms": "In2–O3", "group": "OH", "length_ang": 2.069, "bond_order": 0.54, "charge": -0.93, "hydrogen_bonds_accepted": 1, "angle_from_the_leaving_atom": 67}, {"atoms": "In2–O6", "group": "OH", "length_ang": 2.062, "bond_order": 0.59, "charge": -1.0, "hydrogen_bonds_accepted": 0, "angle_from_the_leaving_atom": 169}, {"atoms": "In2–O7", "group": "OH", "length_ang": 2.06, "bond_order": 0.56, "charge": -0.93, "hydrogen_bonds_accepted": 1, "angle_from_the_leaving_atom": 77}, {"atoms": "In2–O9", "group": "OH₂", "length_ang": 2.2, "bond_order": 0.32, "charge": -0.74, "hydrogen_bonds_accepted": 0, "angle_from_the_leaving_atom": 74}]}, {"point": "the products' complex", "molecules": "InH₆PO₄ + 3 H₂O", "free_energy_at_25_C_kJ_per_mol": {"ωB97M-V": -417.6, "PBE0-D3(BJ)": -429.7, "r²SCAN-D4": -427.5, "LC-ωPBE-D3(BJ)": -403.7, "ωB97M-V in C-PCM": -430.3}, "energy_without_thermal_terms_by_ωB97M-V_kJ_per_mol": -495.5, "centre": "In2", "centre's_charge": 0.65, "centre's_neighbours": [{"atoms": "In2–P5", "group": "PH₂(O)(O), which leaves", "length_ang": 3.636, "bond_order": 0, "charge": 1.65}, {"atoms": "In2–O3", "group": "OH₂", "length_ang": 2.615, "bond_order": 0.2, "charge": -0.77, "hydrogen_bonds_accepted": 0}, {"atoms": "In2–O7", "group": "O(P)", "length_ang": 2.552, "bond_order": 0.24, "charge": -1.01, "hydrogen_bonds_accepted": 1}, {"atoms": "In2–O8", "group": "OH₂", "length_ang": 2.667, "bond_order": 0.16, "charge": -0.74, "hydrogen_bonds_accepted": 1}]}], "barrier": {"at_25_C_kJ_per_mol": {"ωB97M-V": 123.8, "PBE0-D3(BJ)": 102.5, "r²SCAN-D4": 72.5, "LC-ωPBE-D3(BJ)": 139.9, "ωB97M-V in C-PCM": 128.7}, "range_over_the_methods_kJ_per_mol": 67.4, "that_range_as_percent_of_ωB97M-V's_barrier": 54, "by_ωB97M-V_it_runs": "from the reactants' complex to saddle 1", "its_parts_by_ωB97M-V_kJ_per_mol": {"energy_in_a_vacuum": 185.7, "the_continuum": -38.2, "zero_point_energy": -13.9, "thermal_enthalpy": 6.2, "minus_T_times_entropy": -16.0}, "the_same_rise_by_the_structures'_B3LYP-D4_kJ_per_mol": 92.8}, "rates": [{"celsius": 25, "barrier_by_ωB97M-V_kJ_per_mol": 123.8, "log10_of_the_rate_per_second_with_1_mol_per_L_of_etchant": {"ωB97M-V": -8.9, "PBE0-D3(BJ)": -5.2, "r²SCAN-D4": 0.1, "LC-ωPBE-D3(BJ)": -11.7, "ωB97M-V in C-PCM": -9.7}}, {"celsius": 80, "barrier_by_ωB97M-V_kJ_per_mol": 129.2, "log10_of_the_rate_per_second_with_1_mol_per_L_of_etchant": {"ωB97M-V": -6.2, "PBE0-D3(BJ)": -2.6, "r²SCAN-D4": 2.5, "LC-ωPBE-D3(BJ)": -9.2, "ωB97M-V in C-PCM": -5.8}}], "another_path": {"mechanism": "oxidation in several steps", "points": ["the reactants' complex", {"point": "saddle 6", "what": "Between the two ends of its descents, In2–O7 forms and H12 moves from O7 to O4.", "unstable_mode_per_cm": "666i", "that_mode_mostly_changes": ["O7–H12", "O4–H12"], "free_energy_at_25_C_kJ_per_mol": {"ωB97M-V": 42.6, "PBE0-D3(BJ)": 34.6, "r²SCAN-D4": 22.8, "LC-ωPBE-D3(BJ)": 45.9, "ωB97M-V in C-PCM": 35.9}, "energy_without_thermal_terms_by_ωB97M-V_kJ_per_mol": -25.5, "centre": "In2", "centre's_charge": 1.36, "centre's_neighbours": [{"atoms": "In2–P5", "group": "PH₂, which leaves", "length_ang": 2.496, "bond_order": 0.94, "charge": -0.24}, {"atoms": "In2–O1", "group": "OH", "length_ang": 2.112, "bond_order": 0.47, "charge": -0.91, "hydrogen_bonds_accepted": 2, "angle_from_the_leaving_atom": 128}, {"atoms": "In2–O3", "group": "OH₂", "length_ang": 2.274, "bond_order": 0.29, "charge": -0.75, "hydrogen_bonds_accepted": 0, "angle_from_the_leaving_atom": 112}, {"atoms": "In2–O4", "group": "OH₂", "length_ang": 2.204, "bond_order": 0.35, "charge": -0.83, "hydrogen_bonds_accepted": 0, "angle_from_the_leaving_atom": 116}, {"atoms": "In2–O7", "group": "O(O)", "length_ang": 2.599, "bond_order": 0.18, "charge": -0.58, "hydrogen_bonds_accepted": 1, "angle_from_the_leaving_atom": 111}], "other_changing_bonds": [{"atoms": "O4–H12", "length_ang": 1.134, "bond_order": 0.5}, {"atoms": "O7–H12", "length_ang": 1.311, "bond_order": 0.34}]}, {"point": "intermediate 6", "what": "an intermediate with the bond whole, and a new group other than water on the metal", "molecules": "InH₈PO₅ + 2 H₂O", "free_energy_at_25_C_kJ_per_mol": {"ωB97M-V": 1.2, "PBE0-D3(BJ)": -1.7, "r²SCAN-D4": -14.6, "LC-ωPBE-D3(BJ)": 6.6, "ωB97M-V in C-PCM": -12.2}, "energy_without_thermal_terms_by_ωB97M-V_kJ_per_mol": -75.2, "centre": "In2", "centre's_charge": 1.33, "centre's_neighbours": [{"atoms": "In2–P5", "group": "PH₂, which leaves", "length_ang": 2.505, "bond_order": 0.92, "charge": -0.26}, {"atoms": "In2–O1", "group": "OH", "length_ang": 2.094, "bond_order": 0.5, "charge": -0.95, "hydrogen_bonds_accepted": 1, "angle_from_the_leaving_atom": 134}, {"atoms": "In2–O3", "group": "OH₂", "length_ang": 2.423, "bond_order": 0.21, "charge": -0.75, "hydrogen_bonds_accepted": 0, "angle_from_the_leaving_atom": 96}, {"atoms": "In2–O4", "group": "OH₂", "length_ang": 2.357, "bond_order": 0.24, "charge": -0.75, "hydrogen_bonds_accepted": 0, "angle_from_the_leaving_atom": 99}, {"atoms": "In2–O6", "group": "O(O)", "length_ang": 2.168, "bond_order": 0.43, "charge": -0.58, "hydrogen_bonds_accepted": 1, "angle_from_the_leaving_atom": 124}]}, {"point": "saddle 7", "what": "Between the two ends of its descents, P5–O6 forms, In2–P5 breaks, O6–O7 breaks and H17 moves from O3 to O7.", "unstable_mode_per_cm": "572i", "that_mode_mostly_changes": ["O6–O7", "P5–O6"], "free_energy_at_25_C_kJ_per_mol": {"ωB97M-V": 129.1, "PBE0-D3(BJ)": 114.8, "r²SCAN-D4": 62.5, "LC-ωPBE-D3(BJ)": 160.7, "ωB97M-V in C-PCM": 123.2}, "energy_without_thermal_terms_by_ωB97M-V_kJ_per_mol": 62.3, "centre": "In2", "centre's_charge": 1.45, "centre's_neighbours": [{"atoms": "In2–P5", "group": "PH₂, which leaves", "length_ang": 2.725, "bond_order": 0.48, "charge": -0.2}, {"atoms": "In2–O1", "group": "OH", "length_ang": 2.059, "bond_order": 0.59, "charge": -0.99, "hydrogen_bonds_accepted": 0, "angle_from_the_leaving_atom": 121}, {"atoms": "In2–O3", "group": "OH₂", "length_ang": 2.287, "bond_order": 0.27, "charge": -0.76, "hydrogen_bonds_accepted": 0, "angle_from_the_leaving_atom": 139}, {"atoms": "In2–O4", "group": "OH₂", "length_ang": 2.368, "bond_order": 0.23, "charge": -0.72, "hydrogen_bonds_accepted": 0, "angle_from_the_leaving_atom": 96}, {"atoms": "In2–O6", "group": "O(O)", "length_ang": 2.121, "bond_order": 0.42, "charge": -0.6, "hydrogen_bonds_accepted": 1, "angle_from_the_leaving_atom": 58}, {"atoms": "In2–O9", "group": "OH₂", "length_ang": 2.325, "bond_order": 0.25, "charge": -0.74, "hydrogen_bonds_accepted": 0, "angle_from_the_leaving_atom": 94}], "other_changing_bonds": [{"atoms": "O3–H17", "length_ang": 1.023, "bond_order": 0.67}, {"atoms": "P5–O6", "length_ang": 2.417, "bond_order": 0.36}, {"atoms": "O6–O7", "length_ang": 1.831, "bond_order": 0.6}]}, "the products' complex"], "barrier_at_25_C_kJ_per_mol": {"ωB97M-V": 133.4, "PBE0-D3(BJ)": 122.4, "r²SCAN-D4": 80.5, "LC-ωPBE-D3(BJ)": 161.4, "ωB97M-V in C-PCM": 141.5}}, "other_minima": [{"point": "intermediate 7", "what": "an intermediate with the bond whole, and a new group other than water on the metal", "molecules": "InH₈PO₅ + 2 H₂O", "free_energy_at_25_C_kJ_per_mol": {"ωB97M-V": 6.6, "PBE0-D3(BJ)": 1.2, "r²SCAN-D4": -7.7, "LC-ωPBE-D3(BJ)": 9.6, "ωB97M-V in C-PCM": -7.6}, "energy_without_thermal_terms_by_ωB97M-V_kJ_per_mol": -71.7, "centre": "In2", "centre's_charge": 1.34, "centre's_neighbours": [{"atoms": "In2–P5", "group": "PH₂, which leaves", "length_ang": 2.497, "bond_order": 0.93, "charge": -0.25}, {"atoms": "In2–O1", "group": "OH", "length_ang": 2.099, "bond_order": 0.49, "charge": -0.95, "hydrogen_bonds_accepted": 1, "angle_from_the_leaving_atom": 126}, {"atoms": "In2–O3", "group": "OH", "length_ang": 2.118, "bond_order": 0.46, "charge": -0.9, "hydrogen_bonds_accepted": 2, "angle_from_the_leaving_atom": 129}, {"atoms": "In2–O4", "group": "OH₂", "length_ang": 2.347, "bond_order": 0.25, "charge": -0.74, "hydrogen_bonds_accepted": 0, "angle_from_the_leaving_atom": 102}, {"atoms": "In2–O7", "group": "OH(O)", "length_ang": 2.621, "bond_order": 0.16, "charge": -0.42, "hydrogen_bonds_accepted": 0, "angle_from_the_leaving_atom": 93}]}], "net_reaction": {"about": "That bond's reaction with the neutral reagent, between separate molecules in the continuum with no explicit water, each at 1 mol/L but for water, which is pure. The path's own products may differ from these, as by taking up water. Against eight measured equilibria, ωB97M-V's net reactions are 28 kJ/mol (109%) too favourable for the four in which HF replaces a borate's OH, and 6 (47%) off on average for the rest.", "smiles": "OO + [OH][In]([OH])(<-[OH2])[PH2] >> O + [OH][In]([OH])(<-[OH2])[O]P", "free_energy_at_25_C_kJ_per_mol": {"ωB97M-V": -296.6, "PBE0-D3(BJ)": -282.3, "r²SCAN-D4": -287.9, "LC-ωPBE-D3(BJ)": -300.1, "CCSD(T)": -305.8, "ωB97M-V in C-PCM": -290.0}, "energy_without_thermal_terms_by_ωB97M-V_kJ_per_mol": -312.1}, "other_saddles_or_held_points": {"about": "These are the structures' own B3LYP-D4 energies, with no thermal terms, above the reactants' complex. None is on the paths above.", "list": [{"between": ["intermediate 1", "an intermediate with the bond whole, and no new group other than water on the metal, after the oxidant has split"], "is_a_saddle": true, "energy_kJ_per_mol": -280.2, "changing_bonds_ang": ["O–H 1.19", "O–H 1.23"]}, {"between": ["the products' complex", "an intermediate with the bond whole, after the oxidant has split"], "is_a_saddle": true, "energy_kJ_per_mol": -248.4, "changing_bonds_ang": ["In–P 3.16"]}, {"between": ["intermediate 7", "intermediate 6"], "is_a_saddle": true, "energy_kJ_per_mol": 54.1, "changing_bonds_ang": ["In–O 2.48", "O–H 1.14", "O–H 1.09", "O–H 1.38", "O–H 1.31"]}]}, "starts_in_the_search": 13165, "doubts": ["Some of these results are doubtful; see the notes after them."], "series": ["In(OH)₂(H₂O) bound to an element of group V, in which what changes is the group that leaves", "M(OH)₂(H₂O)–PH₂, in which what changes is the element M", "In(OH)₂(H₂O)–PH₂ with each etchant"], "structures_ang": {"the separate cluster": ["O -0.096 2.036 -0.997", "In -0.152 0.070 -0.342", "O -2.199 -0.235 -0.430", "O -0.206 0.541 1.936", "P 1.709 -1.598 -0.503", "H 0.818 2.290 -1.194", "H -2.398 -1.174 -0.298", "H -0.864 1.218 2.169", "H 0.638 0.872 2.288", "H 0.824 -2.685 -0.745", "H 1.926 -1.335 -1.884"], "the reactants' complex": ["O 2.261 0.167 -0.683", "In 0.463 -0.383 0.761", "O 0.263 1.684 1.111", "O -0.779 -0.544 -0.956", "P 1.549 -2.151 2.161", "O -2.336 1.571 -0.795", "O -2.261 1.884 0.618", "O -1.685 -0.507 1.902", "O 0.842 0.054 -2.962", "H 2.943 -0.524 -0.680", "H 0.121 -0.188 -2.311", "H -1.800 0.716 -0.873", "H -1.245 -1.393 -0.981", "H 2.596 -2.378 1.226", "H 0.718 -3.178 1.632", "H -1.257 1.972 0.782", "H 0.895 2.181 0.570", "H 1.892 0.179 -1.609", "H -1.622 -0.374 2.861", "H 0.583 0.913 -3.329", "H -2.141 0.297 1.554"], "saddle 1": ["O -0.578 2.500 -1.752", "In -0.416 0.859 -0.494", "O -2.325 0.022 -0.263", "O -0.131 -0.437 -2.442", "P 1.609 -0.085 0.705", "O 2.641 -1.634 2.028", "O 3.550 -2.736 3.030", "O -0.948 2.244 1.431", "O -2.513 -1.662 -2.279", "H -0.589 3.308 -1.216", "H -2.429 -0.338 0.631", "H -0.965 -0.974 -2.550", "H -0.068 0.119 -3.235", "H 2.548 -0.058 -0.352", "H 2.058 1.083 1.364", "H 1.798 -2.100 2.174", "H 3.779 -2.087 3.718", "H -0.257 2.900 1.623", "H -1.759 2.763 1.300", "H -2.457 -2.582 -1.978", "H -2.547 -1.105 -1.442"], "intermediate 1": ["O -1.921 0.225 1.027", "In 0.016 0.074 0.254", "O 1.523 0.536 1.607", "O 0.038 2.318 -0.387", "P 0.031 -0.959 -2.077", "O -1.085 -1.984 -2.283", "O 2.307 2.955 0.892", "O -0.028 -2.152 1.144", "O -2.553 -2.297 0.071", "H -2.347 1.029 0.694", "H 2.129 -0.215 1.703", "H -0.001 -2.162 2.115", "H 0.887 2.715 -0.045", "H -0.021 0.081 -3.036", "H 1.307 -1.502 -2.362", "H -2.552 -1.361 0.391", "H 3.109 2.937 0.348", "H -0.940 -2.449 0.896", "H 2.181 2.016 1.219", "H 0.050 2.433 -1.351", "H -2.132 -2.238 -0.820"], "held point 1": ["O -2.523 -0.606 0.584", "In -0.588 0.469 0.321", "O 0.240 0.232 2.214", "O -1.272 2.389 0.022", "P 0.639 -0.799 -1.505", "O -0.040 -2.072 -2.006", "O 2.614 1.908 -0.777", "O 2.821 0.755 1.735", "O -2.417 -2.699 -0.972", "H -3.286 -0.047 0.362", "H -0.152 0.870 2.831", "H 3.275 -0.100 1.693", "H -1.294 2.853 0.874", "H 0.906 0.107 -2.555", "H 1.942 -1.051 -1.024", "H -1.544 -2.503 -1.415", "H 1.766 2.376 -0.762", "H 1.874 0.536 1.972", "H 2.684 1.497 0.119", "H -3.074 -2.699 -1.685", "H -2.571 -1.417 -0.024"], "intermediate 2": ["O 0.799 1.403 -1.417", "In 0.548 -0.030 0.088", "O 1.188 -1.698 -1.494", "O 2.332 -0.450 1.045", "P -1.597 -1.394 0.321", "O -2.637 -0.980 1.365", "O 0.053 1.658 1.607", "O 1.240 -0.020 -3.591", "O -1.839 0.750 3.225", "H 0.045 2.013 -1.430", "H 2.051 -2.086 -1.277", "H 2.407 0.108 1.834", "H 2.107 0.212 -3.954", "H -2.168 -1.474 -0.971", "H -1.197 -2.742 0.493", "H 1.308 -1.227 -2.363", "H -0.672 1.391 2.249", "H -0.272 2.453 1.153", "H 1.072 0.638 -2.849", "H -2.555 1.380 3.399", "H -2.212 0.096 2.568"], "saddle 2": ["O -2.176 -0.085 0.374", "In -0.082 0.803 -0.152", "O 0.450 -0.166 1.747", "O -0.885 2.692 0.036", "P 0.427 -0.746 -2.111", "O -0.455 -1.980 -2.299", "O 2.004 1.646 -0.059", "O 2.652 0.837 2.136", "O -2.014 -2.659 -0.243", "H -2.879 0.319 -0.160", "H -0.176 0.030 2.462", "H 3.362 0.183 2.066", "H -1.852 2.638 0.009", "H 0.471 0.044 -3.284", "H 1.795 -1.091 -1.991", "H -1.449 -2.494 -1.048", "H 1.988 2.616 -0.076", "H 1.439 0.214 2.039", "H 2.415 1.323 0.960", "H -2.831 -3.060 -0.577", "H -2.205 -1.067 0.170"], "intermediate 3": ["O -1.964 1.823 1.656", "In -0.558 0.593 0.768", "O 0.664 0.982 2.800", "O -1.831 0.364 -1.154", "P -0.255 -1.919 1.110", "O 0.874 1.650 -0.329", "O -0.301 -2.802 -0.137", "O 1.860 0.170 -2.296", "O -0.388 -1.410 -2.463", "H -2.742 1.884 1.081", "H 0.652 1.917 3.067", "H 1.554 1.999 0.267", "H -1.345 -0.279 -1.759", "H -1.187 -2.346 2.086", "H 0.952 -2.090 1.830", "H -1.910 1.196 -1.648", "H 1.604 0.746 2.743", "H 2.633 -0.308 -1.960", "H 1.545 0.736 -1.528", "H -0.325 -1.995 -1.665", "H 0.466 -0.911 -2.468"], "saddle 3": ["O 1.684 -1.164 -0.656", "In -0.319 -0.239 0.243", "O -2.411 0.658 1.039", "O 0.439 -0.364 2.205", "P 0.332 2.013 -0.755", "O -1.411 -0.148 -2.539", "O -1.316 -2.020 -0.041", "O -0.114 2.218 -2.205", "O 2.882 -1.256 1.749", "H 2.283 -1.262 0.136", "H -3.142 0.472 0.425", "H -1.018 0.758 -2.589", "H -0.092 -0.979 2.733", "H 1.729 2.183 -0.604", "H -0.145 3.042 0.093", "H -2.361 0.000 -2.417", "H -1.657 -2.021 -0.948", "H -2.403 1.625 1.134", "H 3.519 -0.550 1.931", "H 1.532 -2.065 -0.983", "H 1.989 -0.901 2.049"], "intermediate 4": ["O -2.521 -2.193 -0.951", "In 0.847 -0.856 0.480", "O -1.001 -1.558 1.119", "O -1.888 -0.003 -2.396", "P 2.265 0.543 2.066", "O 1.491 -2.450 -0.650", "O 0.350 0.604 -1.099", "O 1.957 2.038 2.075", "O 0.355 2.965 0.127", "H -3.440 -2.279 -0.657", "H -1.995 -1.969 -0.125", "H -2.577 0.670 -2.284", "H -2.217 -0.799 -1.897", "H 2.149 -0.027 3.354", "H 3.625 0.281 1.781", "H 0.831 3.653 -0.363", "H -0.511 0.419 -1.580", "H -1.420 -0.917 1.713", "H 0.969 2.693 0.862", "H 2.432 -2.348 -0.857", "H 0.299 1.529 -0.717"], "saddle 4": ["O -1.018 1.174 2.094", "In -0.409 0.167 -0.014", "O -0.557 2.316 -1.198", "O 0.548 -3.120 -0.973", "P 1.947 1.113 0.275", "O -2.441 -0.063 -0.301", "O 0.084 -0.910 -1.936", "O 2.050 2.481 -0.413", "O -0.087 -1.816 1.014", "H -1.771 0.723 2.510", "H 0.354 2.665 -1.025", "H 0.323 -1.937 -1.611", "H -0.306 1.141 2.754", "H 2.320 1.177 1.640", "H 2.921 0.204 -0.205", "H 0.217 -2.487 0.205", "H 1.497 -3.315 -0.984", "H -1.163 2.930 -0.753", "H -0.912 -2.171 1.381", "H -2.913 0.699 0.065", "H -0.685 -0.971 -2.524"], "intermediate 5": ["O -2.327 -1.818 -0.388", "In 1.144 -0.049 -0.101", "O 0.299 -2.151 -0.515", "O -2.269 0.633 -1.536", "P -0.178 0.403 2.028", "O 3.120 -0.628 -0.262", "O 0.357 0.668 -1.898", "O 0.193 1.792 2.558", "O 1.944 2.182 0.475", "H -2.589 -1.731 0.542", "H -0.705 -2.099 -0.479", "H -2.497 1.347 -0.922", "H -2.383 -0.898 -0.762", "H -1.567 0.268 1.797", "H 0.015 -0.612 2.996", "H 2.883 2.174 0.724", "H -1.279 0.718 -1.685", "H 0.520 -2.485 -1.400", "H 1.446 2.319 1.319", "H 3.162 -1.585 -0.409", "H 0.710 1.552 -2.083"], "saddle 5": ["O -0.970 1.419 -2.242", "In 1.545 -0.510 0.246", "O 1.778 -0.095 2.259", "O -2.130 -0.840 -1.360", "P -1.155 1.185 1.569", "O 3.036 -1.824 -0.306", "O 1.359 1.119 -1.000", "O -0.375 1.154 3.026", "O -0.190 -1.847 0.041", "H -1.384 2.215 -1.876", "H 0.496 0.666 2.868", "H -2.362 -1.377 -2.133", "H -0.087 1.343 -1.775", "H -2.452 0.745 1.952", "H -1.534 2.555 1.502", "H -0.952 -1.478 -0.527", "H -1.761 0.011 -1.727", "H 1.962 -0.915 2.745", "H 0.061 -2.701 -0.350", "H 3.027 -1.931 -1.270", "H 2.088 1.108 -1.642"], "the products' complex": ["O 0.573 -3.171 -1.248", "In -0.636 -0.845 1.690", "O -1.746 -2.512 0.008", "O 0.821 3.229 0.991", "P 2.162 0.087 -0.436", "O -1.958 2.682 1.406", "O 1.440 -1.084 0.226", "O -1.298 0.696 -0.384", "O 1.290 1.232 -0.921", "H -0.975 -2.851 -0.517", "H -0.128 3.102 1.205", "H 0.599 -2.930 -2.186", "H -0.386 0.909 -0.716", "H 3.123 0.592 0.463", "H 2.920 -0.415 -1.512", "H 0.982 -2.402 -0.771", "H -2.077 -3.279 0.500", "H -1.755 0.233 -1.103", "H -2.087 2.223 2.250", "H -1.866 1.959 0.745", "H 1.004 2.543 0.311"], "saddle 6": ["O -0.871 -1.509 0.130", "In 0.086 -0.091 -1.109", "O -0.929 1.565 0.072", "O 1.965 0.633 -0.214", "P -0.156 0.225 -3.573", "O 1.615 -2.429 0.632", "O 2.039 -1.721 -0.574", "O -2.761 -0.009 1.278", "O 0.942 1.976 2.044", "H -1.245 -2.209 -0.428", "H -1.719 1.157 0.521", "H 2.219 -0.472 -0.217", "H 1.812 0.985 0.688", "H 1.173 -0.220 -3.817", "H -0.725 -1.066 -3.751", "H -0.324 1.827 0.810", "H 0.639 -2.238 0.630", "H -3.612 -0.126 0.829", "H -2.153 -0.697 0.884", "H 1.268 2.862 2.271", "H 0.734 1.556 2.894"], "intermediate 6": ["O -0.288 -1.251 -1.203", "In -0.717 -0.496 0.703", "O 1.239 -1.615 1.594", "O -2.111 1.050 -0.403", "P -2.284 -1.187 2.531", "O 0.667 1.167 0.845", "O 2.052 0.753 0.681", "O 1.829 0.169 -1.933", "O -0.185 2.836 -1.027", "H -0.070 -2.194 -1.146", "H 1.498 -2.388 1.067", "H -2.763 1.457 0.190", "H -1.540 1.796 -0.733", "H -1.958 -2.565 2.393", "H -3.404 -1.259 1.657", "H 2.107 0.580 -0.303", "H 1.861 -0.891 1.329", "H 1.042 -0.425 -1.732", "H 2.514 -0.418 -2.284", "H 0.285 2.268 -0.350", "H 0.226 2.611 -1.875"], "saddle 7": ["O -2.085 -1.946 -0.334", "In -0.758 -0.384 -0.136", "O 0.322 -1.050 1.765", "O -2.299 0.687 1.307", "P -0.654 1.629 -1.970", "O 0.582 1.246 0.072", "O 1.531 1.216 1.637", "O 2.674 0.213 -1.308", "O 0.799 -1.712 -1.239", "H -2.956 -1.667 -0.012", "H -0.249 -1.119 2.547", "H -2.570 0.134 2.059", "H -1.917 1.488 1.705", "H -1.259 0.570 -2.722", "H -1.893 2.050 -1.411", "H 2.419 1.109 1.260", "H 0.881 -0.202 1.883", "H 1.953 0.732 -0.857", "H 2.792 0.634 -2.173", "H 1.609 -1.143 -1.351", "H 1.079 -2.484 -0.722"], "intermediate 7": ["O 1.062 -0.481 -1.748", "In 0.579 -0.755 0.277", "O -1.047 0.573 0.561", "O -0.976 -2.413 -0.308", "P 1.973 -1.929 1.983", "O 2.606 1.482 -1.116", "O 2.157 1.338 0.252", "O -2.803 -0.603 -1.092", "O 0.078 2.969 0.469", "H 0.265 -0.239 -2.244", "H -1.398 0.470 1.460", "H -1.749 -1.916 -0.691", "H -0.649 -2.992 -1.016", "H 0.837 -2.401 2.699", "H 2.116 -0.760 2.781", "H 2.043 0.762 -1.559", "H 1.467 2.063 0.333", "H -3.684 -0.664 -0.693", "H -2.264 -0.040 -0.467", "H -0.462 2.124 0.480", "H -0.150 3.413 -0.362"]}, "notes_on_the_results": {"doubts": ["The structures' own method gives a barrier 31 kJ/mol lower, so ωB97M-V's own saddle may lie elsewhere."]}, "run_times": ["search by a learned potential (OrbMol-v2) plus a model of solvation, 7 runs (10 to 21 atoms): 74 to 2,546 s each on 16 vCPUs (AMD EPYC, Intel Xeon).", "convergence of saddles, with the descents to their ends, by B3LYP-D4 in C-PCM water, in PySCF, 20 runs (21 atoms): 249 to 1,038 s each on 8 vCPUs (AMD EPYC, Intel Xeon).", "relaxation of the lowest candidates by B3LYP-D4 in C-PCM water, in PySCF, 14 runs (21 atoms): 34 to 402 s each on 8 vCPUs (AMD EPYC, Intel Xeon).", "search by a learned potential (OrbMol-v2) plus a model of solvation, 2 runs (21 atoms): 223 to 275 s each on 32 vCPUs (AMD EPYC).", "vibrations by B3LYP-D4 in C-PCM water, in PySCF, 23 runs (21 atoms): 409 to 643 s each on 16 vCPUs (AMD EPYC, Intel Xeon).", "def2-TZVPD single points in PySCF, in four functionals in SMD water, and in ωB97M-V also in C-PCM and a vacuum, 32 runs (3 to 21 atoms): 18 to 698 s each on 4 vCPUs (AMD EPYC, Intel Xeon).", "relaxation of the lowest candidates by B3LYP-D4 in C-PCM water, in PySCF, 5 runs (3 to 12 atoms): 17 to 173 s each on 4 vCPUs (AMD EPYC).", "vibrations by B3LYP-D4 in C-PCM water, in PySCF, 5 runs (3 to 12 atoms): 7 to 269 s each on 4 vCPUs (AMD EPYC).", "search by a learned potential (OrbMol-v2) plus a model of solvation, 2 runs (3 to 4 atoms): 10 to 60 s each on 4 vCPUs (AMD EPYC)."]}